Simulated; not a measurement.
{"formula": "SrCrAsO6", "space_group": "P312", "property": "phonon spectrum", "method": {"name": "harmonic phonons by finite displacements in r²SCAN+U", "program": "The DFT code for the forces and phonopy 4.13 for the dynamical matrices, with our own scripts for the force constants, their interpolation and the sums", "known_error": "In our tests of r²SCAN on magnetic insulators, mostly with a U, the highest optical frequency at Γ, without any longitudinal shift, was typically 1% from the measured one and at worst 35% (17 crystals), and the entropy, which lacks the spins' part, up to 22% too low (4). Those tests had phonopy's usual interpolation, and not this one, which hasn't been tested against measurement. It's least sure for the softest sound waves, which it can make too stiff or too soft, and so for the displacements, above all in layers, chains or molecules."}, "notes": ["The force constants are from frozen waves at 4 distinct wavevectors, on a superlattice that is at least 9 Å across.", "The LO–TO splitting is from Born charges and ε∞ found by perturbation theory with PBEsol+U, on the crystal as relaxed in PBEsol+U, with a U of 2.8 eV on Cr, so the longitudinal modes and the highest frequency are less sure than the rest.", "The optical frequencies at Γ are without the shift of the longitudinal modes.", "On a superlattice under 10 Å across the displacements may be off by 5% or more, since it has few of the long waves on which they rest.", "The sums over the modes are given whether or not the crystal survives to each temperature, and leave out anharmonicity, thermal expansion and the spins' part.", "An instability between the calculated wavevectors could be missed, as could a weak one to a uniform strain.", "The Debye temperature is that of a Debye spectrum with the same mean frequency, and can lie far from the usual one, which rests on the sound waves.", "The remaining notes are on the crystal's structure and ground state.", "r²SCAN+U can choose the wrong magnetic order, or give one to a crystal that really has none."], "caution": "The crystal's structure or ground state is in some doubt; see the notes after the results.", "structure": {"cell": {"a": 4.93, "c": 5.366}, "sites": [["Sr", "1a", 0, 0, 0], ["Cr", "1d", "1/3", "2/3", 0.5], ["As", "1f", "2/3", "1/3", 0.5], ["O", "6l", 0.3971, 0.0044, 0.6956]], "relaxed_in": "r²SCAN+U (U = 1 eV on Cr)", "starting_structure": "a calculated one from the Alexandria database"}, "values": {"has_imaginary_modes": false, "highest_frequency_cm-1": 749, "optical_frequencies_at_gamma_cm-1": [122, 122, 141, 179, 224, 224, 279, 292, 342, 342, 358, 358, 443, 443, 524, 524, 553, 553, 608, 672, 706, 713, 713, 725], "highest_longitudinal_frequency_at_gamma_cm-1": 741, "frequencies_at_zone_boundary_cm-1": {"L": [51, 84, 105, 132, 135, 171, 209, 226, 240, 257, 270, 320, 342, 406, 423, 455, 500, 509, 545, 599, 602, 633, 659, 693, 706, 717, 720], "M": [57, 79, 101, 126, 147, 152, 224, 225, 250, 253, 271, 320, 342, 406, 414, 457, 492, 511, 567, 572, 595, 617, 674, 704, 711, 713, 731], "A": [71, 71, 101, 101, 116, 183, 187, 210, 210, 280, 282, 345, 345, 362, 362, 454, 454, 532, 532, 549, 549, 616, 705, 706, 706, 724, 749]}, "dispersion_cm-1": {"(ζ, 0, 0)": {"ζ = 0": [0, 0, 0, 122, 133, 141, 179, 224, 224, 279, 292, 342, 353, 358, 392, 443, 500, 524, 534, 553, 608, 672, 675, 706, 713, 714, 725], "ζ = 1/4*": [44, 80, 102, 110, 140, 157, 169, 229, 231, 267, 284, 337, 342, 395, 404, 454, 476, 520, 553, 563, 604, 645, 675, 707, 712, 716, 724], "ζ = 1/2": [57, 79, 101, 126, 147, 152, 224, 225, 250, 253, 271, 320, 342, 406, 414, 457, 492, 511, 567, 572, 595, 617, 674, 704, 711, 713, 731]}, "(ζ, ζ, 0)": {"ζ = 0": [0, 0, 0, 122, 133, 141, 179, 224, 224, 279, 292, 342, 353, 358, 392, 443, 500, 524, 534, 553, 608, 672, 675, 706, 713, 714, 725], "ζ = 1/3*": [87, 92, 118, 139, 141, 151, 215, 216, 245, 250, 290, 344, 362, 363, 421, 448, 493, 525, 557, 581, 588, 611, 680, 698, 711, 720, 723], "ζ = 1/2": [57, 79, 101, 126, 147, 152, 224, 225, 250, 253, 271, 320, 342, 406, 414, 457, 492, 511, 567, 572, 595, 617, 674, 704, 711, 713, 731]}, "(0, 0, ζ)": {"ζ = 0": [0, 0, 0, 122, 122, 178, 186, 224, 224, 292, 294, 342, 342, 358, 358, 443, 443, 524, 524, 553, 553, 614, 706, 713, 713, 725, 741], "ζ = 1/4*": [44, 45, 79, 115, 115, 181, 187, 217, 218, 285, 289, 344, 344, 358, 361, 448, 449, 526, 529, 551, 552, 615, 706, 710, 710, 724, 745], "ζ = 1/2": [71, 71, 101, 101, 116, 183, 187, 210, 210, 280, 282, 345, 345, 362, 362, 454, 454, 532, 532, 549, 549, 616, 705, 706, 706, 724, 749]}}, "density_of_states": {"bin_width_cm-1": 40, "percent_of_modes": [0, 4, 9, 7, 4, 9, 6, 1, 7, 4, 4, 6, 3, 7, 5, 6, 3, 12, 4]}, "mean_frequency_cm-1": 396, "mean_frequency_by_element_cm-1": {"Sr": 121, "Cr": 351, "As": 287, "O": 467}, "debye_temperature_of_the_mean_frequency_K": 759, "widest_gap_cm-1": 25, "branch_groups": [{"branches": 11, "range_cm-1": [0, 294], "kinetic_energy_percent": {"O": 46, "Sr": 27, "As": 16, "Cr": 11}}, {"branches": 4, "range_cm-1": [319, 428], "kinetic_energy_percent": {"O": 59, "Cr": 24, "As": 16}}, {"branches": 2, "range_cm-1": [443, 500], "kinetic_energy_percent": {"O": 92}}, {"branches": 10, "range_cm-1": [509, 749], "kinetic_energy_percent": {"O": 87}}], "zero_point_energy_meV_per_atom": 73.6, "vibrational_free_energy_meV_per_atom": {"50 K": 73, "100 K": 72, "200 K": 63, "298 K": 48, "600 K": -33, "1000 K": -195}, "vibrational_entropy_J_per_K_mol_atoms": {"50 K": 1.3, "100 K": 4.6, "200 K": 11.7, "298 K": 18.1, "600 K": 32.6, "1000 K": 44.6}, "isochoric_heat_capacity_J_per_K_mol_atoms": {"50 K": 2.9, "100 K": 7.1, "200 K": 13.8, "298 K": 18.0, "600 K": 22.7, "1000 K": 24.1}, "isochoric_specific_heat_at_298_K_J_per_g_K": 0.523, "mean_on_site_force_constant_N_per_m": {"Sr": 90, "Cr": 491, "As": 516, "O": 242}, "rms_displacement_along_one_axis_at_298_K_Å": {"Sr": 0.091, "Cr": 0.073, "As": 0.072, "O": 0.088}, "rms_displacement_along_one_axis_at_0_K_Å": {"Sr": 0.043, "Cr": 0.038, "As": 0.036, "O": 0.056}, "rms_displacement_by_axis_at_298_K_Å": {"Sr": {"c": 0.076, "perpendicular to c": 0.098}, "Cr": {"c": 0.084, "perpendicular to c": 0.066}, "As": {"c": 0.084, "perpendicular to c": 0.065}, "O": {"c": 0.091, "perpendicular to c": 0.086}}}, "ground_state": {"method": "r²SCAN+U", "program": "dft", "energy_above_hull_meV_per_atom": 113, "magnetic_order": "ferromagnetic", "kind_of_order_is_decided_in_this_method": false}, "notes_on_the_results": {"notes": ["For the interpolation, each force constant, apart from the dipoles' part, which is summed by Ewald's method, is shared among its pair's periodic images, with weights that fall as the seventh power of their distance, and the shares are then adjusted to meet Born and Huang's conditions of rotational invariance and zero stress. That leaves the modes at the superlattice's own wavevectors as they were calculated.", "The zone's boundary is listed only where a wave doubles the cell. The softest mode there has 42% of its kinetic energy on Sr, 29% on O, 17% on As and 12% on Cr, and moves the atoms mostly perpendicular to c.", "The forces are those of its calculated ferromagnetic order at 0 K.", "The dispersion's lines are in the reciprocal axes of the conventional cell, and run from Γ up to the wave that doubles the primitive cell. A point with * is interpolated, which is least sure for the lowest branches, and can make a real mode imaginary, or an imaginary one real. At ζ = 0 the longitudinal modes have their shift for that direction. On a superlattice under 10 Å across, a low mode with * can be off by half or more, as one was in our test of HfVGe.", "The remaining notes are on the crystal's structure and ground state.", "The magnetic order is undecided, since the lowest states are too close to rank with confidence.", "The gap depends on the order: in r²SCAN+U and on the same k-points, another state, with opposed spins and no net moment, has a gap that is 0.22 eV wider.", "In our tests on oxides of tetravalent or pentavalent Cr, so narrow a gap in r²SCAN with a U was typically a quarter of HSE06's. So it may be several times too narrow, though the only one that we could set against measurement was too wide."]}, "run_times": {"this_property": ["r²SCAN+U single point (9 atoms, 648 k-points, spin-polarised): 53 s on 4 vCPUs (AMD EPYC).", "r²SCAN+U single point, 46 runs (spin-polarised): from 27 s (9 atoms, 648 k-points) to 1.8 min (18 atoms, 324 k-points) on 16 vCPUs (AMD EPYC), summing to 46 min.", "PBEsol+U single point, 6 runs (9 atoms, spin-polarised): from 7 s (4×4×4 k-mesh, light settings) to 21 s (8×8×8 k-mesh) on 4 vCPUs (AMD EPYC), summing to 75 s.", "PBEsol+U search for the lowest filling of the orbitals, 2 runs (9 atoms, 3×3×3 k-mesh, spin-polarised, light settings): 5 to 48 s each on 4 vCPUs (AMD EPYC).", "PBEsol+U relaxation (9 atoms, 6×6×6 k-mesh, spin-polarised, 6 steps): 28 s on 4 vCPUs (AMD EPYC).", "PBEsol+U single point with band energies (9 atoms, 448 k-points, bands at 152 k-points, spin-polarised): 17 s on 16 vCPUs (AMD EPYC).", "PBEsol+U single point with band energies, 2 runs (9 atoms, 448 k-points, spin-polarised): 21 s (bands at 25 k-points) and 29 s (bands at 63 k-points) on 4 vCPUs (AMD EPYC).", "PBEsol+U DFPT permittivity and Born charges with their ground state (9 atoms, 448 k-points, further k-points of its own for the field's response, spin-polarised): 35 s on 16 vCPUs (AMD EPYC).", "phonopy, phonon spectrum and thermal properties from given force constants (9 atoms): 4 s on 4 vCPUs (AMD EPYC).", "phonopy, phonon spectrum and thermal properties from given force constants (9 atoms): 24 s on 1 vCPU (Intel Xeon).", "phonopy, phonon density of states from given force constants (9 atoms): 11 s on 1 vCPU (Intel Xeon).", "phonopy, phonon dispersion from given force constants (9 atoms): 1 s on 1 vCPU (Intel Xeon).", "Together these used 13 vCPU-hours."]}}